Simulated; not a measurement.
{"formula": "KTlRuF6", "space_group": "I-4m2", "property": "effective masses", "method": {"name": "r²SCAN without spin–orbit coupling or phonons, as the bare bands' conductivity masses, averaged over each edge's carriers at 300 K", "program": "The DFT code and BoltzTraP2 26.3.1"}, "notes": ["A carrier's mass is the harmonic mean over directions.", "The distance to the next band is the least at one k-point, among the states within 0.1 eV of the edge.", "Spin–orbit coupling on its heavy atoms can change the masses markedly.", "The moments are held in their order, which a real crystal may have lost at 300 K. Another order, even of nearly the same energy, can halve or double a heavy mass.", "Values are capped at 50 mₑ. A heavier mass is only rough, and the interpolation's noise can make it far too light.", "The remaining notes are on the crystal's structure and ground state.", "The magnetic orders were compared without spin–orbit coupling, which is strong on Ru, and can change which is lowest.", "r²SCAN can choose the wrong magnetic order, or give one to a crystal that really has none."], "caution": "Some of these results are doubtful; see the notes after them.", "values": {"electron_mass_mₑ": "over 50", "electron_masses_by_direction_mₑ": {"in the ab plane": "over 50", "along c": "over 50"}, "electron_density_of_states_mass_mₑ": 45, "effective_density_of_conduction_states_at_300_K_per_cm3": 7.6e+21, "distance_to_the_next_conduction_band_of_its_spin_eV": 0.0, "hole_mass_mₑ": 22, "hole_masses_by_direction_mₑ": {"in the ab plane": 15, "along c": "over 50"}, "hole_density_of_states_mass_mₑ": 14, "effective_density_of_valence_states_at_300_K_per_cm3": 1.3e+21, "distance_to_the_next_valence_band_of_its_spin_eV": 0.7}, "structure": {"cell": {"a": 6.125, "c": 8.001}, "sites": [["K", "2a", 0, 0, 0], ["Tl", "2b", 0, 0, 0.5], ["Ru", "2c", 0, 0.5, 0.25], ["F", "4f", 0, 0.5, 0.0146], ["F", "8h", 0.2249, 0.7249, 0.25]], "relaxed_in": "r²SCAN", "starting_structure": "a calculated one, made by putting other elements into a structure from the Materials Project or the Crystallography Open Database and relaxing it with the learned potential PET-OMat"}, "ground_state": {"method": "r²SCAN", "program": "dft", "energy_above_hull_meV_per_atom": 23, "magnetic_order": "antiferromagnetic"}, "notes_on_the_results": {"notes": ["Electrons: 190 mₑ in the ab plane and 510 along c, with a harmonic mean of 240. Their density-of-states mass, with all bands and valleys, is 45.0 mₑ. Two bands of one spin meet at the edge, to within 5 meV.", "Holes: 14.6 mₑ in the ab plane and 440 along c, with a harmonic mean of 21.6. Their density-of-states mass, with all bands and valleys, is 13.8 mₑ. At the edge's own wavevector, the next band of its spin lies 0.71 eV lower. Among the states within 0.1 eV of the edge, that vertical distance falls to about 0.70 eV.", "HSE06 puts a band edge in another valley, so the masses may differ from these.", "The gap of these bands, 0.73 eV, is well under HSE06's, 2.57, so their edges may be other states than the real ones, or have other shapes.", "The magnetic cell is twice as large as the crystal's primitive cell. That folds the bands, so the next band can be the same one, brought from another wavevector.", "The remaining notes are on the crystal's structure and ground state.", "The crystal's relaxation began in space group F-43m with 9 atoms in the primitive cell, and didn't keep that symmetry.", "Without a U, the gap in r²SCAN of a compound with moments on an open d shell can be several times too narrow."], "on_the_method": {"known_error": "We have no test on magnets or on bands as narrow as its electrons' and holes', whose masses depend strongly on the functional, and whose real carriers often hop as small polarons."}}, "run_times": {"this_property": ["r²SCAN single point with band energies, 5 runs (18 atoms, 150 k-points, spin-polarised): from 15 s (bands at 1 k-point) to 2.4 min (bands at 320 k-points) on 16 vCPUs (Intel Xeon), summing to 4.9 min.", "BoltzTraP2, band interpolation and Boltzmann transport (18 atoms, 6 bands, 35 irreducible k-points): 3 s on 4 vCPUs (AMD EPYC).", "Together these used 79 vCPU-minutes."]}}